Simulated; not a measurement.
{"property": "binding of a point defect to a dislocation", "host": "AlAs", "host_structure": "zinc-blende", "dislocation": "90° Shockley partial", "burgers_vector": "1/6⟨112⟩, 2.32 Å long", "line": "⟨110⟩", "glide_plane": "{111}", "core": "Al core", "form": "glide set, with the double-period reconstruction", "defect": "C in place of Al", "series": ["Substitutes for Al, and its vacancy, at the 90° Shockley partial (Al core; double period) in AlAs, by defect", "C in place of Al at the dislocations of AlAs, by dislocation"], "definition": "The defect's energy in the perfect crystal less that at its best place found at the core, each over the same cell without it, so that a positive value means attraction. The defect is defined by the atoms added and removed, and may take any shape. The main value has the Fermi level at the middle of each method's own gap, and on each side the charge that HSE06 makes stable there, among those found. The cores' own bands keep their filling. The guest has left its site and is bonded to Al, as when it changes places with a neighbour, both at the core and in the perfect crystal. No start had the guest and that neighbour far apart, which may be lower still.", "cell": "A periodic cell of 576 atoms, 16.1 Å long along the line, has two straight dislocations of opposite sign, joined by a ribbon of intrinsic stacking fault. Each lies 20 Å from the nearest other, and the cell was strained to cancel its mean stress, except along the line. The two cores are chemically unlike, and can carry opposite charges, which shifts each one's electrostatic potential. One dislocation takes the defect.", "method": "Plane-wave PAW DFT in our DFT code, at 0 K, with no vibrations or spin–orbit coupling. Every run has a cutoff of 330 eV (the middle of its fade, and below the program's default for many elements), with our DFT code's larger frozen core for As, and Gaussian smearing of 0.01 eV. r²SCAN relaxed the structures, at its own lattice. The values in HSE06 and a dielectric-dependent r²SCAN hybrid (12.1% exact exchange, which is 1/ε∞ in r²SCAN) are single points on those. Each supercell's energy follows our DFT code's search for lower electronic states, magnetic ones included. The reference is a perfect supercell of 576 atoms with the same length along the line. Forces are under 0.02 eV/Å, at the k-point (¼, ¼, ¼). Charged cells have Kumagai and Oba's correction, with r²SCAN's static permittivity (a mean of 10.3), and the two cells are aligned by the potential at the atoms farthest from the cores. A charge counts only where our own test finds its carriers bound to the defect, and not spread through the cell or along a core. A carrier that only a hybrid's own relaxation would trap is missed.", "search": "At the core the learned potential PET-MAD made 64 relaxations, from unlike sites and from random leaps. At each charge of the main search another learned potential relaxed 44 starts. DFT relaxed 32 structures: the lowest of those and some sites picked for their strain or bonding, and at other charges its own lowest and some with a bond opened, and some in which the guest had changed places with a neighbour, on selected bonds only. The perfect crystal was searched likewise, with 17 in DFT, some from such a change of places.", "known_errors": "This kind of calculation missed its small check against measurements. In Si, r²SCAN binds neutral O 44% and neutral B 90% more strongly than measured, and neutral Au 53% more weakly, though measurements average over sites. A weaker check of sites, mostly against images of nitride alloys, passed with 9 of 10: in eight cases in GaN, AlN and diamond (four from one experiment) r²SCAN puts the solute on the observed side of the core, as its size alone would, and in GaN it picks the dislocation that gathers more Al, but not the one that gathers more Mg. Binding energies in other hosts, and the charge levels, are unchecked. In 15 repeats, a cell with 1.8 times the atoms changed r²SCAN's binding by 0.025 eV (3%) on average, and by up to 0.08 eV (20%) for a charged dopant in GaAs. In 5, a longer line changed it by 0.016 eV (1%) on average. In 29 random cases, two searches from different seeds, one twice as wide and neither with exchanges of atoms, gave main values within 0.05 eV in 25. For a vacancy and an interstitial in SiC they differed by 0.6 and 0.7 eV (19 and 66%). In 6 cases the energy at some charge differed by over 0.1 eV, so the other charges and the levels are less sure. On 67 bindings in 14 semiconductors, r²SCAN in VASP differed by 0.024 eV (2%) on average, and at most by 0.18 eV (43%), for Cu in InP. That leaves out five in which VASP ended in another spin state, and those in which it gave no value. In 58 tests of r²SCAN, PBEsol and RPBE on small cells, these settings gave forces within 0.5% of those at 600 eV with the default cores.", "doubts": ["A charged defect's binding here includes the electrostatic potential of a charged line, which depends on the distance to the other core, and in a real crystal on its screening."], "charge": {"at_the_core": 1, "in_the_perfect_crystal": 0}, "binding_energy_eV": {"r²SCAN": 2.35, "HSE06": 2.48, "dielectric-dependent r²SCAN hybrid": 2.49}, "agreement": "All find attraction. They span 0.14 eV, or 6% of their mean size.", "by_charge": {"+3": {"r²SCAN at the core": "1 As + 3 Al at 2.00–2.05 Å, 0.0 μB, but not stable while the clean core is neutral, so the core itself may hold these carriers", "r²SCAN in the perfect crystal": "not calculated"}, "+2": {"r²SCAN at the core": "1 As + 3 Al at 2.00–2.05 Å, 1.0 μB, but not stable while the clean core is neutral, so the core itself may hold these carriers", "r²SCAN in the perfect crystal": "not calculated"}, "+1": {"r²SCAN at the core": "1 As + 3 Al at 2.00–2.05 Å, 0.0 μB", "r²SCAN in the perfect crystal": "1 As + 3 Al at 2.00–2.10 Å, 0.0 μB", "binding_eV": {"r²SCAN": 2.56, "HSE06": 2.52}}, "0": {"r²SCAN at the core": "changes the other dislocation's bonds, probably by passing carriers to it", "r²SCAN in the perfect crystal": "1 As + 3 Al at 2.05–2.06 Å, 1.0 μB"}, "−1": {"r²SCAN at the core": "changes the other dislocation's bonds, probably by passing carriers to it", "r²SCAN in the perfect crystal": "3 Al + 1 As at 2.02–2.08 Å, 0.0 μB"}, "−2": {"r²SCAN at the core": "not calculated", "r²SCAN in the perfect crystal": "3 Al + 1 As at 1.99–2.05 Å, 1.0 μB, and metastable, as freeing carriers to a band gains 0.21 eV"}, "−3": {"r²SCAN at the core": "not calculated", "r²SCAN in the perfect crystal": "3 Al + 1 As at 1.96–2.09 Å, 0.0 μB, and metastable, as freeing carriers to a band gains 0.59 eV"}}, "charge_levels": {"about": "Transitions between the charges that count, in eV above the perfect crystal's valence edge, so with no shallow, hydrogen-like ones. HSE06 has only the charges that r²SCAN makes stable, or nearly so, in or near its gap, at the core or in the crystal. The core's are given only within the window in which the clean core stays neutral, as judged by the clean array's bands and by opening a bond to trap two carriers. Here it's narrowed by a deeper trap, which separate runs found by relaxing a guest's charged form without the guest.", "r²SCAN": {"crystal's_gap": 1.81, "in_the_perfect_crystal": {"+1/0": 0.69, "0/−1": 1.14}, "window": [0.81, 1.29], "at_the_core": "none found", "binding_eV_with_the_Fermi_level_at_the_window's_ends": [2.44, 1.81]}, "HSE06": {"crystal's_gap": 2.09, "in_the_perfect_crystal": {"+1/0": 1.01, "0/−1": 1.4}, "window": [0.97, 1.68], "at_the_core": "none found", "binding_eV_with_the_Fermi_level_at_the_window's_ends": [2.52, 1.56]}}, "by_place": {"about": "r²SCAN's binding at each unlike place that it relaxed, with the charge +1 there and in the perfect crystal. In the crystal the guest has changed places with a neighbour, so a place where it has kept its site is omitted, unless that is the best. Where the guest has left its site, x and y are its own, and the volume is that site's.", "columns": ["x from the core's middle (Å)", "y", "the clean site's volume (% over the crystal's)", "nearest atoms", "binding (eV)"], "rows": [[-3.5, 3.0, 5.0, "1 As + 3 Al at 2.00–2.05 Å", 2.56], [-0.2, 3.0, 1.8, "1 As + 3 Al at 2.02–2.06 Å", 2.44], [4.1, -0.3, 6.2, "1 As + 3 Al at 1.99–2.09 Å", 2.36], [-1.0, -0.3, 1.8, "1 As + 3 Al at 2.05–2.09 Å", 1.98], [4.0, -0.3, 6.2, "1 As + 3 Al at 2.01–2.08 Å", 1.96], [0.6, -0.3, 1.8, "1 As + 3 Al at 1.98–2.14 Å", 1.94], [-3.5, 3.1, -5.0, "1 As + 3 Al at 1.98–2.07 Å", 1.16]]}, "structures_in_r²SCAN": {"about": "Of the main states. Atoms are given in Å from the guest, with z along the line, and at the core y normal to {111}. The crystal's nearest neighbours are 2.46 Å apart. A Löwdin charge depends on its basis, and suits only a comparison of the two places.", "clean_core": {"period_ang": 8.03, "in_8.03_ang_of_line": {"rings_of_3_4_5_or_7_atoms": {"5": 4, "7": 8}, "atoms_without_their_four_usual_neighbours": {"Al bonded to 1 Al and 3 As": 4}}, "shortest_and_longest_bonds_ang": {"Al–As": [2.4, 2.6], "Al–Al": [2.57, 2.58]}, "least_and_greatest_bond_angle_deg": [92, 136]}, "at_the_core": {"ang_from_the_core's_middle": 4.6, "side": "the extra half-plane's (compressed)", "clean_site's_Voronoi_volume_percent_over_the_crystal's": 5.0, "clean_site's_neighbours": {"Al": 1, "As": 3}, "electron's_potential_energy_at_the_clean_site_over_the_far_atoms'_eV": 1.01, "nearest_atoms": "1 As + 3 Al at 2.00–2.05 Å", "ang_off_its_site": 2.4, "host_atoms_that_moved_over_0.3_bonds": 1, "Lowdin_charge_e": -0.93, "moment_added_to_the_cell_muB": 0.0, "charge_correction_eV": 0.07, "shape": "The guest has left its site and is bonded to Al, as when it changes places with a neighbour. The clean site is the one that it has left.", "atoms": ["C 0.00 0.00 0.00", "As 0.42 -1.95 0.16", "Al -0.95 0.66 1.68", "Al -0.94 0.62 -1.71", "Al 1.91 0.73 -0.10", "As -0.61 -3.22 -1.82", "As 3.26 0.06 1.86", "As -3.31 -0.04 1.94", "As -3.30 -0.05 -1.97", "As 2.18 3.18 -0.07", "As -1.17 3.13 1.94", "As 3.27 -0.03 -2.06", "As -1.16 3.10 -1.99", "As -0.82 -3.24 1.95", "As -0.02 -0.05 3.89", "As 0.00 -0.06 -3.94", "Al 2.89 -2.28 1.44", "Al -3.04 -2.48 -1.95"]}, "in_the_perfect_crystal": {"nearest_atoms": "1 As + 3 Al at 2.05–2.06 Å", "ang_off_its_site": 2.5, "host_atoms_that_moved_over_0.3_bonds": 1, "Lowdin_charge_e": -0.91, "moment_added_to_the_cell_muB": 1.0, "guest's_Hirshfeld_moment_muB": 0.11, "relaxation_volume_from_the_cell's_pressure_ang3": -22.9, "shape": "The guest has left its site and is bonded to Al, as when it changes places with a neighbour.", "atoms": ["C 0.00 0.00 0.00", "As 0.00 -2.05 0.00", "Al 1.95 0.66 0.00", "Al -0.97 0.66 -1.69", "Al -0.97 0.66 1.69", "As -1.13 3.15 -1.96", "As -1.13 3.15 1.97", "As 2.27 3.15 0.00", "As -3.38 -0.02 -1.97", "As 3.39 -0.02 -1.94", "As -3.38 -0.02 1.97", "As 3.39 -0.02 1.95", "As -0.01 -0.01 -3.92", "As -0.01 -0.02 3.92", "As 1.17 -3.26 -2.02", "As -2.33 -3.26 0.00", "As 1.17 -3.26 2.03"]}}, "run_times": ["r²SCAN relaxation of the host alone in the dipole's cell, with a search for lower electronic states, in our DFT code (576 atoms): 30 s on one H100.", "a search of a defect's sites and shapes, with the learned potential PET-MAD, 2 runs (576 atoms): 145 to 320 s each on 16 vCPUs (Intel Xeon).", "r²SCAN relaxation of the defect in the dipole's cell, with a search for lower electronic states, in our DFT code, 32 runs (576 atoms): 29 to 80 s each on one H100.", "relaxations with a learned potential, and not DFT, 10 runs (576 atoms): 2 to 8 s each on one shared H100.", "r²SCAN relaxation of the host after the guest has left, in the dipole's cell, with a search for lower electronic states, in our DFT code, 3 runs (576 atoms): 31 to 47 s each on one H100.", "HSE06 single point of the defect in the dipole's cell, with a search for lower electronic states, in our DFT code, 3 runs (576 atoms): 48 to 52 s each on one H100.", "HSE06 single point of the host alone in the dipole's cell, with a search for lower electronic states, in our DFT code (576 atoms): 49 s on one H100.", "r²SCAN relaxation of carriers that the clean core traps, in the dipole's cell, with a search for lower electronic states, in our DFT code, 2 runs (576 atoms): 29 to 52 s each on one H100.", "HSE06 single point of carriers that the clean core traps, in the dipole's cell, with a search for lower electronic states, in our DFT code (576 atoms): 49 s on one H100.", "dielectric-dependent r²SCAN hybrid single point of the defect in the dipole's cell, with a search for lower electronic states, in our DFT code (576 atoms): 70 s on one H100.", "dielectric-dependent r²SCAN hybrid single point of the host alone in the dipole's cell, with a search for lower electronic states, in our DFT code (576 atoms): 77 s on one H100.", "r²SCAN relaxation of the host alone in the perfect supercell, with a search for lower electronic states, in our DFT code (576 atoms): 24 s on one H100.", "r²SCAN relaxation of the defect in the perfect supercell, with a search for lower electronic states, in our DFT code, 17 runs (576 atoms): 27 to 76 s each on one H100.", "HSE06 single point of the defect in the perfect supercell, with a search for lower electronic states, in our DFT code, 4 runs (576 atoms): 46 to 54 s each on one H100.", "HSE06 single point of the host alone in the perfect supercell, with a search for lower electronic states, in our DFT code (576 atoms): 50 s on one H100.", "dielectric-dependent r²SCAN hybrid single point of the defect in the perfect supercell, with a search for lower electronic states, in our DFT code (576 atoms): 74 s on one H100.", "dielectric-dependent r²SCAN hybrid single point of the host alone in the perfect supercell, with a search for lower electronic states, in our DFT code (576 atoms): 72 s on one H100."]}